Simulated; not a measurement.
{"material": "amorphous SiO₂/largely crystalline HfO₂ with an oxide layer of 75% Dy and 25% Na", "family": "dipole layers between amorphous silica and largely crystalline hafnia", "design": {"dopant": "Na", "codopant": "Dy", "share": 75}, "added_cations_1e14_per_cm2": {"Dy": 5.44, "Na": 1.81}, "method": "Learned potentials made this structure. NEP89 quenched the two films, and PET-MAD relaxed them, and then, with every mass set to 25 u, melted the middle of the stack at 5000 K, held it at 3200 K for 4.5 ps, cooled it to 1400 K in 9 ps and then to 100 K, and relaxed it. r²SCAN in our DFT code at 500 eV (PAW, Γ point, dipole correction) then relaxed it for up to 12 steps, towards 0.12 eV/Å. Atoms tagged 0 stayed where the potentials put them, and those tagged 2 moved as one body. The undoped stacks' and crystalline oxides' values were calculated beforehand in our DFT code, with the same PAW files. A threshold shift is the vacuum step of a blank, which is the same stack with a layer of HfO₂, less this stack's. The learned potential is poor for open 4f shells, so it melted Y in place of Dy, and only the DFT relaxation tells the two apart. There Dy is trivalent, with its 4f electrons held in the core, so their levels are left out of the gap.", "check_against_measurements": "This method missed its check: for six elements, differences between mean shifts were 0.32 V off, where 0.25 was allowed and predicting no change gives 0.44. That supports a large change's direction, and not its size. The other quantities are unchecked. Measured with Dy alone, in other stacks: about −0.25 V from a 1 nm cap, of which an unknown share reached the interface (Van Elshocht et al., Journal of Vacuum Science and Technology B 27, 209, 2009). No measured shift was compared for Na.", "limits": "There is no silicon channel, gate metal or fixed charge, and the layer was put at the interface by hand. The potentials have no explicit long-range electrostatics. PET-MAD's energies favour large dipoles more than r²SCAN's do, so it probably exaggerates differences between layers. The slab's free faces can set its gap. The melt's height is fixed by an assumed volume for each oxide, which the added thickness mostly repeats.", "note": "This is one small glass. Its step scatters from glass to glass by 0.6 to 1.2 V, depending on the layer, so only the mean of many is a prediction. A state's shares are as our DFT code divides it among the atoms, and another division would give other shares.", "caution": "Some of these results are doubtful; see the notes after them.", "zero_of_the_shifts": "The blank only adds HfO₂ to HfO₂, which should shift nothing, yet its vacuum step lies 0.26 ± 0.05 V from that of the stack with no layer, for an unknown cause. So the zero of these shifts is unsure by about that much, and those from the blank were mostly more negative than the measured ones.", "threshold_shift_of_all_cells_V": {"mean": -0.84, "standard_error": 0.089, "cells": 127, "mean_from_the_stack_with_no_layer": -0.579}, "r2SCAN": {"vacuum_step_hafnia_less_silica_eV": -1.477, "slab_gap_eV": 3.938, "highest_filled_state_shares": {"O": 0.95, "Si": 0.0, "Hf": 0.04, "Dy": 0.0, "Na": 0.0}, "lowest_empty_state_shares": {"O": 0.39, "Si": 0.0, "Hf": 0.61, "Dy": 0.0, "Na": 0.0}, "threshold_shift_V": 0.187, "largest_force_left_eV_per_angstrom": 0.078, "dopants": {"Dy": {"effective_coordination_number": 5.08, "oxygen_bond_angstrom": 2.219, "share_of_its_oxygens_on_Si": 0.48, "share_of_its_oxygens_on_Hf": 0.57}, "Na": {"effective_coordination_number": 4.56, "oxygen_bond_angstrom": 2.382, "share_of_its_oxygens_on_Si": 0.8, "share_of_its_oxygens_on_Hf": 0.2}}, "Si_O_Si_bridges": 42, "oxygens_on_one_Si": 12, "O_O_bonds": 0}, "structure_from_the_learned_potentials": {"cell_angstrom": [10.5, 10.5, 29.0], "elements": "O O O Si O Si Si Si Si O O O Si O O Si O O Si O Si O O Si O Si O Si O Si O O O O O Si O O Si O Si O O O O O O Si O O O O O O O Si O Si Si Si Si O Si O O O O O Si O O O O Hf O Hf Hf O O O O O O O O O Hf Hf O O O Hf O Hf O O O O Hf O Hf O O O Hf O Hf Hf O O O O Hf Hf Hf O Hf Hf O Hf O O O Hf Hf Hf O O O Hf O Hf O O O O O O O O Hf O O O Dy O O Dy O Na Dy Dy O O O O Dy O Dy O Na O", "tags": "101001111001011111000011000010001111110101010010000100011110101101010100221221221222211121211122222122112111212212211112111122121221112121111222111111111111111111", "positions_angstrom": [[2.874, 5.24, 10.31], [8.64, 5.703, 7.606], [1.967, 9.757, 9.261], [5.654, 4.928, 6.797], [6.681, 10.021, 8.906], [5.406, 0.43, 8.827], [0.503, 2.514, 10.856], [2.973, 5.518, 11.959], [1.634, 4.827, 9.348], [6.353, 4.644, 8.243], [8.553, 8.902, 7.488], [9.388, 2.298, 10.862], [1.719, 0.686, 8.588], [7.407, 0.536, 11.876], [7.4, 6.207, 11.921], [8.767, 10.161, 11.599], [3.684, 8.14, 10.347], [10.11, 0.049, 12.375], [2.967, 1.622, 6.018], [2.766, 3.223, 5.707], [8.082, 9.222, 8.986], [2.188, 3.916, 8.076], [7.852, 7.778, 9.722], [0.779, 0.833, 13.221], [8.873, 7.211, 5.459], [7.969, 4.474, 8.453], [9.904, 9.843, 5.447], [2.728, 4.519, 6.661], [8.615, 3.913, 12.807], [0.227, 0.651, 5.988], [0.451, 7.987, 6.829], [4.494, 1.259, 5.525], [6.756, 2.946, 11.2], [9.048, 10.074, 9.98], [8.305, 4.5, 10.01], [3.218, 8.785, 8.976], [1.333, 1.662, 9.782], [6.025, 8.405, 11.406], [8.563, 2.838, 6.065], [2.048, 10.355, 13.419], [8.208, 5.837, 6.036], [5.179, 1.039, 10.328], [2.876, 1.287, 7.612], [5.163, 1.704, 12.914], [8.455, 3.114, 7.679], [5.592, 3.574, 5.931], [1.1, 2.173, 12.321], [9.53, 8.482, 6.275], [0.432, 0.506, 7.604], [6.58, 5.996, 5.988], [1.726, 0.815, 5.326], [4.444, 6.316, 11.982], [4.114, 5.325, 6.922], [0.811, 6.047, 8.615], [7.326, 1.817, 5.65], [7.469, 7.658, 11.319], [3.955, 8.738, 12.928], [4.538, 7.917, 11.7], [6.763, 8.745, 15.374], [1.43, 6.865, 7.363], [6.115, 1.5, 11.612], [1.761, 5.754, 6.212], [8.323, 3.465, 11.308], [0.649, 4.045, 10.351], [8.563, 4.352, 5.38], [1.828, 6.466, 12.532], [5.712, 1.647, 7.764], [4.325, 9.802, 8.363], [5.797, 2.002, 6.193], [8.491, 8.64, 12.132], [2.737, 7.598, 7.993], [9.898, 2.016, 5.684], [8.214, 3.061, 21.86], [9.688, 10.06, 23.245], [4.355, 4.657, 19.437], [9.689, 3.06, 23.245], [1.85, 8.31, 22.142], [4.353, 8.319, 19.904], [0.483, 4.808, 23.613], [2.963, 6.56, 21.857], [4.029, 6.665, 17.917], [5.684, 6.562, 21.663], [8.542, 1.311, 23.674], [3.291, 4.81, 23.671], [8.212, 6.563, 21.861], [6.52, 7.33, 14.605], [5.747, 3.145, 19.603], [0.247, 6.391, 19.463], [0.483, 8.311, 23.616], [8.555, 4.904, 16.017], [5.683, 10.06, 21.664], [5.182, 10.088, 19.471], [3.684, 4.67, 16.284], [0.59, 3.001, 19.562], [0.437, 3.059, 21.657], [5.732, 1.31, 23.62], [2.966, 3.06, 21.857], [8.543, 8.312, 23.674], [4.437, 3.059, 23.247], [5.938, 8.314, 16.744], [7.101, 1.311, 22.149], [3.29, 1.311, 23.67], [1.618, 4.818, 20.025], [0.193, 1.199, 14.654], [7.102, 4.811, 22.147], [1.903, 3.046, 17.983], [5.368, 6.608, 19.554], [0.373, 10.228, 19.506], [0.434, 10.059, 21.658], [6.878, 4.886, 20.045], [0.435, 6.561, 21.658], [8.544, 4.813, 23.673], [8.063, 1.184, 18.363], [7.099, 8.312, 22.15], [1.852, 4.809, 22.142], [1.705, 1.255, 20.038], [5.065, 6.437, 16.032], [2.99, 1.259, 17.573], [1.402, 6.289, 17.866], [4.434, 10.06, 23.248], [1.114, 8.309, 19.739], [9.059, 6.839, 18.485], [9.683, 1.516, 19.549], [7.676, 8.311, 18.017], [1.851, 1.311, 22.141], [9.688, 6.561, 23.245], [6.245, 10.054, 14.675], [5.732, 4.81, 23.618], [1.265, 0.058, 17.693], [4.435, 6.559, 23.248], [5.687, 3.059, 21.663], [8.124, 4.919, 17.892], [6.888, 8.161, 19.898], [8.287, 8.806, 15.994], [3.29, 8.31, 23.669], [8.878, 1.438, 16.675], [0.483, 1.311, 23.613], [6.75, 1.352, 20.104], [9.23, 9.7, 18.425], [3.815, 9.966, 17.924], [2.874, 4.916, 18.067], [2.962, 10.061, 21.858], [8.211, 10.061, 21.861], [5.731, 8.31, 23.622], [4.298, 0.081, 14.058], [6.7, 10.195, 18.171], [3.542, 7.556, 15.436], [4.219, 3.456, 14.48], [9.772, 4.44, 19.026], [5.683, 4.964, 10.59], [2.023, 8.096, 13.899], [10.086, 10.194, 16.103], [4.413, 1.688, 18.977], [7.132, 3.082, 18.107], [6.566, 6.245, 17.803], [5.784, 4.867, 14.808], [7.666, 5.522, 14.01], [3.234, 4.188, 12.799], [2.469, 8.262, 17.354], [3.636, 1.552, 15.711], [9.324, 2.897, 15.018], [1.008, 8.567, 15.749]]}, "structure_after_r2SCAN": {"cell_angstrom": [10.5, 10.5, 29.0], "elements": "O O O Si O Si Si Si Si O O O Si O O Si O O Si O Si O O Si O Si O Si O Si O O O O O Si O O Si O Si O O O O O O Si O O O O O O O Si O Si Si Si Si O Si O O O O O Si O O O O Hf O Hf Hf O O O O O O O O O Hf Hf O O O Hf O Hf O O O O Hf O Hf O O O Hf O Hf Hf O O O O Hf Hf Hf O Hf Hf O Hf O O O Hf Hf Hf O O O Hf O Hf O O O O O O O O Hf O O O Dy O O Dy O Na Dy Dy O O O O Dy O Dy O Na O", "tags": "101001111001011111000011000010001111110101010010000100011110101101010100221221221222211121211122222122112111212212211112111122121221112121111222111111111111111111", "positions_angstrom": [[2.9, 5.236, 10.23], [8.64, 5.703, 7.606], [2.031, 9.778, 9.277], [5.654, 4.928, 6.797], [6.681, 10.021, 8.906], [5.39, 0.403, 8.777], [0.426, 2.532, 10.8], [2.882, 5.537, 11.867], [1.625, 4.825, 9.324], [6.353, 4.644, 8.243], [8.553, 8.902, 7.488], [9.316, 2.284, 10.784], [1.719, 0.686, 8.588], [7.287, 0.528, 11.812], [7.34, 6.17, 11.827], [8.658, 10.168, 11.62], [3.767, 8.08, 10.241], [9.876, 0.126, 12.566], [2.967, 1.622, 6.018], [2.766, 3.223, 5.707], [8.082, 9.222, 8.986], [2.188, 3.916, 8.076], [7.816, 7.781, 9.706], [0.658, 0.93, 13.238], [8.873, 7.211, 5.459], [7.969, 4.474, 8.453], [9.904, 9.843, 5.447], [2.728, 4.519, 6.661], [8.454, 3.836, 12.77], [0.227, 0.651, 5.988], [0.451, 7.987, 6.829], [4.494, 1.259, 5.525], [6.66, 2.912, 11.077], [9.035, 10.06, 10.018], [8.29, 4.497, 10.005], [3.254, 8.787, 8.927], [1.294, 1.651, 9.783], [5.992, 8.389, 11.44], [8.563, 2.838, 6.065], [1.91, 10.424, 13.277], [8.208, 5.837, 6.036], [5.07, 0.983, 10.268], [2.876, 1.287, 7.612], [5.024, 1.721, 12.812], [8.455, 3.114, 7.679], [5.592, 3.574, 5.931], [0.942, 2.228, 12.297], [9.53, 8.482, 6.275], [0.432, 0.506, 7.604], [6.58, 5.996, 5.988], [1.726, 0.815, 5.326], [4.354, 6.32, 12.009], [4.114, 5.325, 6.922], [0.811, 6.047, 8.615], [7.326, 1.817, 5.65], [7.422, 7.642, 11.29], [3.771, 8.794, 12.767], [4.492, 7.91, 11.667], [6.5, 8.689, 15.043], [1.43, 6.865, 7.363], [5.997, 1.485, 11.533], [1.761, 5.754, 6.212], [8.226, 3.42, 11.252], [0.621, 4.057, 10.316], [8.563, 4.352, 5.38], [1.682, 6.484, 12.304], [5.712, 1.647, 7.764], [4.348, 9.77, 8.246], [5.797, 2.002, 6.193], [8.434, 8.626, 12.126], [2.737, 7.598, 7.993], [9.898, 2.016, 5.684], [7.797, 3.102, 21.532], [9.271, 10.101, 22.917], [3.973, 4.68, 19.086], [9.273, 3.101, 22.917], [1.434, 8.351, 21.814], [3.955, 8.358, 19.58], [0.067, 4.849, 23.284], [2.547, 6.601, 21.529], [3.64, 6.711, 17.613], [5.268, 6.603, 21.335], [8.126, 1.352, 23.345], [2.874, 4.851, 23.343], [7.795, 6.604, 21.533], [6.192, 7.272, 14.315], [5.349, 3.166, 19.279], [-0.126, 6.436, 19.147], [0.066, 8.352, 23.287], [8.352, 4.904, 15.861], [5.266, 10.101, 21.336], [4.806, 10.122, 19.15], [3.328, 4.734, 15.972], [0.212, 3.051, 19.238], [0.02, 3.1, 21.329], [5.315, 1.351, 23.292], [2.549, 3.101, 21.528], [8.126, 8.353, 23.346], [4.02, 3.1, 22.919], [5.59, 8.37, 16.393], [6.684, 1.352, 21.821], [2.873, 1.352, 23.342], [1.248, 4.864, 19.7], [0.23, 1.327, 14.718], [6.685, 4.852, 21.819], [1.517, 3.089, 17.656], [4.961, 6.652, 19.236], [-0.031, 10.264, 19.178], [0.018, 10.1, 21.33], [6.482, 4.917, 19.722], [0.018, 6.602, 21.33], [8.127, 4.854, 23.344], [7.654, 1.228, 17.973], [6.682, 8.353, 21.822], [1.436, 4.85, 21.814], [1.303, 1.292, 19.706], [4.721, 6.468, 15.756], [2.586, 1.275, 17.302], [1.011, 6.333, 17.541], [4.018, 10.101, 22.92], [0.723, 8.35, 19.439], [8.654, 6.886, 18.253], [9.308, 1.582, 19.116], [7.296, 8.35, 17.712], [1.435, 1.352, 21.813], [9.271, 6.602, 22.916], [6.109, 10.02, 14.316], [5.315, 4.851, 23.289], [0.886, 0.023, 17.39], [4.018, 6.6, 22.919], [5.27, 3.1, 21.335], [7.742, 4.969, 17.672], [6.474, 8.223, 19.586], [8.0, 8.681, 15.711], [2.873, 8.351, 23.341], [8.377, 1.371, 16.238], [0.066, 1.352, 23.284], [6.368, 1.385, 19.772], [8.842, 9.74, 18.088], [3.439, 9.994, 17.61], [2.484, 4.962, 17.732], [2.546, 10.102, 21.53], [7.795, 10.102, 21.533], [5.314, 8.351, 23.294], [4.116, 0.096, 13.942], [6.309, 10.229, 17.838], [3.204, 7.629, 15.166], [4.031, 3.419, 14.332], [9.384, 4.494, 18.777], [5.567, 4.978, 10.502], [1.758, 8.171, 13.603], [9.731, 10.178, 15.803], [4.006, 1.709, 18.702], [6.741, 3.124, 17.788], [6.184, 6.306, 17.495], [5.565, 4.832, 14.705], [7.446, 5.463, 13.909], [3.05, 4.181, 12.679], [2.085, 8.299, 17.039], [3.408, 1.571, 15.534], [9.212, 2.957, 14.855], [0.657, 8.58, 15.408]]}, "notes_on_the_results": {"known_limit": "Where our DFT code holds a lanthanide's 4f shell in the core, it uses pslibrary's PAW files with an added f projector. That projector was set by agreement with VASP, so a repeat in VASP isn't wholly independent. "}, "run_times": ["melt and quench of 2 cells with the learned potential PET-MAD, 64 runs (162 atoms): 2,286 to 7,151 s each on 4 vCPUs (AMD EPYC, Intel Xeon).", "r²SCAN relaxation in our DFT code, 127 runs (162 atoms): 120 to 1,140 s each on 16 vCPUs (AMD EPYC, Intel Xeon).", "HSE06 single point in our DFT code, 4 runs (162 atoms): 818 to 1,476 s each on 16 vCPUs (Intel Xeon)."]}